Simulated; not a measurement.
{"formula": "Sc2SeS2", "space_group": "Immm", "property": "point defect", "of": {"defect": "Zr on Sc's site"}, "method": {"name": "HSE06 supercell at one k-point, with the atoms held where r²SCAN left them after a search in PBEsol, and corrected for its size", "program": "VASP 6.6.1, with our DFT code for the band gap and the permittivities, and pydefect 0.10.1 for the correction", "known_error": "Twenty donors' levels were 0.13 eV from measured ones on average, but the eight deeper than 0.1 eV were 0.3 off and the worst 1.2."}, "notes": ["Charges from +1 to −3 were calculated, in a supercell of 50 atoms whose images lie 10.9 Å apart. There, at one mean-value k-point, away from Γ, VASP relaxed 18 defect structures with PBEsol, and then, with r²SCAN, the best at each charge that the defect held. A relaxation stops, often at its first step in the second functional, once it is predicted to gain under 4 meV more in the first or 8 meV in the second, and that gain is counted. One that runs out of steps may have up to 50 meV left. The size correction (after Kumagai and Oba) uses a static permittivity of 15 to 22 by axis.", "VASP then ran HSE06 on five of the defect's structures and on the perfect cell, with the atoms held. Those are the states that were stable in r²SCAN or might become so, with any other spin that lay lowest in PBEsol but that neither of the two could hold, and the hybrid hasn't tested any other charge. The valence-band top is the perfect cell's highest level, moved by r²SCAN's step from its k-point to the true top, and the gap of 2.1 eV is HSE06's by our DFT code.", "Where Zr has a partly filled d or f shell, its levels are less sure, since its structures and spins come from semilocal functionals, and a hybrid too can misplace such a shell.", "Only the nearest neighbours are listed, so longer bonds may be left out.", "The remaining notes are on the crystal's structure and ground state.", "The gap in r²SCAN is typically 20 to 30% too narrow, by our tests."], "caution": "Some of these results are doubtful; see the notes after them.", "structure": {"cell": {"a": 3.765, "b": 5.112, "c": 11.86}, "sites": [["Sc", "4i", 0, 0, 0.1631], ["Se", "2b", 0, 0.5, 0.5], ["S", "4j", 0.5, 0, 0.3098]], "relaxed_in": "r²SCAN", "starting_structure": "a calculated one, made by putting other elements into a structure from the Materials Project or the Crystallography Open Database and relaxing it with the learned potential PET-OMat"}, "values": {"host_band_gap_eV": 2.13, "stable_charges": [1, 0], "transition_levels": [{"charges": "+1/0", "above_valence_band_eV": 2.05, "below_conduction_band_eV": 0.08}]}, "ground_state": {"method": "r²SCAN", "program": "our DFT code", "energy_above_hull_meV_per_atom": 13, "magnetic_order": "none"}, "notes_on_the_results": {"notes": ["As the Fermi level rises through the gap, the defect's charge goes from +1 to 0. (+1/0) lies 2.05 eV above the valence-band top and 0.08 eV below the conduction-band bottom. No negative state was found to be stable in the gap (though the crossing (0/−1) lies only 0.21 eV inside the conduction band).", "Counting from the valence-band top, the study from r²SCAN's energies, in the same gap, has (+1/0) at 1.88 eV; (0/−1) at 2.12 eV.", "At a charge of +1, it has 4 S at 2.57 Å and 2 Se at 2.68 Å, where Sc had 4 S at 2.57 Å and 2 Se at 2.70 Å. At a charge of 0, with one unpaired electron and 48% of the atoms' spin on one Zr, it has 4 S at 2.55 to 2.61 Å and 2 Se at 2.67 Å, where Sc had 4 S at 2.57 Å and 2 Se at 2.70 Å.", "In r²SCAN another spin lay about as low at a charge of −1. The hybrid may not have been run with that spin, so such a charge may be more stable than it seems here."]}, "run_times": {"this_property": ["Our DFT code, r²SCAN single point (5 atoms, 72 k-points): 5 s on 4 vCPUs (AMD EPYC).", "Our DFT code, HSE06 single point with band energies (5 atoms, 72 k-points, bands at 3 k-points): 80 s on 16 vCPUs (AMD EPYC).", "Our DFT code, r²SCAN single point with band energies (5 atoms, 243 k-points, bands at 4 k-points): 9 s on 4 vCPUs (AMD EPYC).", "Our DFT code, r²SCAN DFPT Γ-point phonons, permittivity and Born charges with their ground state (5 atoms, 144 k-points, further k-points of its own for the field's response): 17 s on 16 vCPUs (AMD EPYC).", "pydefect, finite-size charge corrections, 29 runs: 2 to 4 s each on 4 vCPUs, summing to 69 s.", "Its runs, timed or not, include those on the perfect crystal, and the semilocal search for the defect's structures."]}}